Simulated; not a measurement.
{"formula": "Au2SnF8", "space_group": "P-1", "property": "spin–orbit splittings at the band edges", "method": {"name": "r²SCAN with spin–orbit coupling", "program": "dft", "known_error": "In our tests on 11 semiconductors with no atom heavier than tellurium, r²SCAN's split-off energies were typically 5% under the measured ones (in Carrier and Wei, arXiv:cond-mat/0403409), while its gaps are usually too narrow, and its spin splittings have had only one test against measurement (Sakano et al., arXiv:1205.3005)."}, "notes": ["The bands, and so the gap, were made self-consistent with spin–orbit coupling, with no atom moved.", "The crystal has an inversion, which with time reversal keeps every level twofold, so no band's spins are split.", "Coordinates of k are in the reciprocal axes of the conventional cell.", "The remaining notes are on the crystal's structure and ground state.", "In our tests on compounds of Rh, Ir, Pd, Pt or Au with oxygen or a halogen, the gap in r²SCAN+rVV10 was typically 30 to 50% narrower than HSE06's, which may itself be too wide.", "With spin–orbit coupling a gap in r²SCAN+rVV10 is usually too narrow, so it needn't be nearer the real one than the gap without."], "structure": {"cell": {"a": 5.031, "b": 5.66, "c": 6.013, "alpha": 93.98, "beta": 107.46, "gamma": 104}, "sites": [["Au", "2i", 0.244, 0.6529, 0.582], ["Sn", "1a", 0, 0, 0], ["F", "2i", 0.1958, 0.7604, 0.8882], ["F", "2i", 0.2004, 0.2378, 0.8541], ["F", "2i", 0.3129, 0.5629, 0.2979], ["F", "2i", 0.3356, 0.0833, 0.3023]], "relaxed_in": "r²SCAN+rVV10", "starting_structure": "a calculated one from the Alexandria database"}, "values": {"r²SCAN_gap_without_the_coupling_eV": 1.93, "r²SCAN_gap_with_the_coupling_eV": 1.81, "valence_top_at": "zone-boundary point k = (0, 0.5, −0.5)", "conduction_bottom_at": "Γ", "valence_spin_splitting_meV": 0, "valence_spin_splitting_coefficient_α_eV_Å": 0, "conduction_spin_splitting_meV": 0, "conduction_spin_splitting_coefficient_α_eV_Å": 0}, "ground_state": {"method": "r²SCAN+rVV10", "program": "dft", "energy_above_hull_meV_per_atom": 23, "magnetic_order": "none"}, "notes_on_the_results": {"notes": ["Without the coupling, neither edge is a threefold level that lies clear of the other bands, so no split-off energy is given."]}, "run_times": {"this_property": ["r²SCAN single point (11 atoms, 72 k-points): 6 s on 4 vCPUs (AMD EPYC).", "r²SCAN single point (11 atoms, 280 k-points): 6 s on 16 vCPUs (AMD EPYC).", "r²SCAN single point with band energies, 3 runs (11 atoms, 72 k-points): from 12 s (bands at 30 k-points) to 24 s (bands at 246 k-points) on 4 vCPUs, summing to 49 s.", "r²SCAN+SOC single point with band energies (11 atoms, 72 k-points, with a search for the band edges): 2.7 min on 16 vCPUs (AMD EPYC).", "Together these used 49 vCPU-minutes."]}}